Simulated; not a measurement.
{"material": "amorphous GeO₂", "defect": "Cd in place of Ge", "method": "These results are calculated by density functional theory, in the hybrid HSE06 unless a key names another functional. The film is modelled by 6 periodic cells, with no surface, which were chosen from 11 for a low energy and a wide gap. First the learned potential PET-MAD-S 1.6 quenched them from the melt at about 60 K/ps, with springs to keep hot anions from pairing. r²SCAN then aged each by keeping whichever of over 100 local disturbances lowered it, and r²SCAN+rVV10 relaxed it to zero stress. Plain r²SCAN then relaxed its atoms once more. Each site is a random Ge atom of a cell. The film only relaxes about the defect, and isn't melted or annealed with it, so an impurity that was there during growth may be bonded otherwise. Our plane-wave PAW DFT code relaxed each charge at fixed volume and spin, first in r²SCAN (500 eV) from distorted starts and from the neighbouring charges' structures, and then in HSE06 (450 eV) from the best of those, at the k-point (¼, ¼, ¼), with Γ too for the band edges. Spin–orbit coupling and zero-point motion are left out. Charged cells have Kumagai and Oba's correction, and vertical levels that of Gake et al., both in our own code, with the film's dielectric constants from perturbation theory in r²SCAN, at Γ in one to three of its cells.", "known_error": "In our tests, mostly on vacancies, H and main-group guests in oxides and nitrides, a site's thermodynamic level in HSE06 moved by 0.05 eV in VASP at the same structures (root mean square), by 0.2 in a cell four times as large, and by 0.2 with 60% more starts, which moved a mean of six sites by 0.1. Most hardly moved, and a few by 1 eV or more. Those starts moved HSE06's vertical levels by 0.4 eV, and formation energies in both HSE06 and r²SCAN by 0.2, apart from two sites in Si₃N₄. Where we compared them, HSE06's gaps of such cells lay from about 1.5 eV under measured ones (SiO₂ and AlN) to about 1 over (Nb₂O₅), so whether a level near an edge is in a real film's gap isn't settled.", "check_against_measurements": "In HSE06, eleven vertical levels in amorphous oxides were 0.9 eV from measured absorption, photoemission and detrapping energies (root mean square), which misses our bar of 0.6, though an absorption also has the attraction that these leave out. The error in a change was 1.2 eV, against 2.1 for predicting none. HSE06's thermodynamic levels in two silicate glasses failed against redox potentials in melts: under 80% of pairs were in order, and changes were worse than predicting none. A melt compensates each charge and these cells don't, and the errors follow the defect's charge, by about 1 eV for each unit.", "definitions": "A level is the Fermi level at which two relaxed charges are equal in energy, whatever barrier lies between them. A vertical level keeps the atoms of its first charge, and has no attraction between electron and hole. Each method's edges are its own highest filled and lowest empty levels of the same cell with nothing added. They can be tail states, and they and the film's own traps can lie on the miscoordinated atoms that a fast quench leaves. U is the level at which a charge gains an electron less that at which it loses one. It is given only at sites where every carrier is on or beside the defect, and the spin on the Cd changes in both steps with no bond between anions made or broken, so its mean needn't be the difference of the mean levels. A carrier counts as spread if under about half of it lies in a sphere of 15 atoms' volume. So small a cell can't hold a shallow, hydrogen-like state. A state with no unpaired electron is spin-restricted. Each method has its own state of each charge, which is the lowest that it found, except that one with a spread carrier has to be 0.7 eV lower to count, and one with a carrier trapped elsewhere 0.5 eV. Charges that weren't tried can be lower, as the film itself can trap further carriers. A bond is any contact within 0.45 Å of the covalent radii's sum that no third atom bridges at over 80°. Formation energies have the Fermi level at the method's own valence edge, and exchange atoms with hcp Cd and Ge. They leave out what the glass itself gained, where undoing the defect shows a gain. If the Cd held all the change, its formal valence would be the charge plus 4. An atom's spin or share is that in its Voronoi cell.", "charges_tried": ["0", "−1", "−2"], "site": "6 of 6", "place_angstrom": [9.01, 1.97, 5.55], "bonds_of_the_Ge_that_was_there_in_r2scan": "O at 1.72, O at 1.75, O at 1.76, O at 1.76 Å", "the_host_cells_atoms_by_number_of_bonds_in_r2scan": {"Ge": {"4": 36}, "O": {"2": 72}}, "structure_before_relaxing_made_from_the_r2scan_host": {"lattice_angstrom": [[12.216, -0.336, -0.375], [-0.352, 12.298, 0.174], [-0.378, 0.186, 11.481]], "positions_angstrom": {"Ge1": [4.86, 0.44, 0.19], "Ge2": [6.83, 8.52, 10.1], "Ge3": [-0.54, 3.35, 10.43], "Ge4": [0.73, 9.36, 10.86], "Ge5": [4.32, 2.21, 8.97], "Ge6": [9.07, 8.0, 1.31], "Ge7": [1.39, 0.42, 5.83], "Ge8": [5.92, 10.61, 8.27], "Ge9": [1.84, 3.31, 5.37], "Ge10": [2.24, 6.26, 4.77], "Ge11": [1.4, 2.48, 8.1], "Ge12": [11.34, 9.26, 7.46], "Ge13": [0.03, 0.58, 3.05], "Ge14": [2.13, 7.08, 8.0], "Ge15": [7.05, 9.04, 5.98], "Ge16": [1.27, 8.75, 3.51], "Ge17": [6.58, 1.39, 7.22], "Ge18": [6.08, 2.75, 1.65], "Ge19": [10.29, 5.98, 3.48], "Ge20": [3.29, 4.46, 1.14], "Ge21": [4.14, 5.23, 9.86], "Ge22": [1.81, 9.72, 6.42], "Ge23": [4.03, 10.02, 10.54], "Ge24": [-0.35, 6.58, 10.3], "Ge25": [3.63, 7.49, 2.4], "Ge26": [1.88, 1.79, 1.03], "Ge27": [6.91, 4.95, 11.27], "Ge28": [7.38, 5.02, 2.96], "Ge29": [11.21, 3.07, 3.67], "Ge30": [6.43, 7.96, 3.19], "Ge31": [9.42, 6.96, 6.29], "Ge32": [11.46, 10.01, 1.29], "Ge33": [9.22, 1.82, 8.48], "Ge34": [9.28, 11.52, 6.87], "Ge35": [8.71, 6.24, 9.04], "O36": [11.63, 1.87, 2.5], "O37": [2.03, 3.4, 1.7], "O38": [2.29, 3.55, 7.04], "O39": [2.88, 4.55, 10.86], "O40": [0.54, 10.41, 0.48], "O41": [0.18, 3.42, 8.85], "O42": [-0.02, 9.72, 9.33], "O43": [9.75, 2.62, 7.01], "O44": [10.88, 11.55, 1.84], "O45": [1.59, 0.6, 2.27], "O46": [3.52, 6.52, 8.88], "O47": [2.37, 8.69, 2.14], "O48": [0.56, 1.89, -0.12], "O49": [5.15, 1.23, 10.16], "O50": [9.58, 0.33, 5.34], "O51": [1.99, 6.26, 6.47], "O52": [7.41, 7.42, 8.84], "O53": [8.11, 7.6, -0.08], "O54": [2.33, 1.67, 4.97], "O55": [-0.35, 4.98, 11.04], "O56": [7.47, 2.04, 8.59], "O57": [10.27, 6.95, 2.03], "O58": [6.99, 3.31, 3.04], "O59": [6.51, 3.29, 11.62], "O60": [4.78, 3.91, 1.82], "O61": [9.41, 0.08, 8.22], "O62": [2.63, 1.84, 9.15], "O63": [5.15, 8.23, 2.01], "O64": [6.4, 11.95, 7.29], "O65": [4.89, 1.72, 7.39], "O66": [8.73, 5.37, 3.98], "O67": [9.08, 5.65, 7.42], "O68": [2.01, 11.43, 6.69], "O69": [8.31, 10.18, 6.35], "O70": [6.22, 6.23, 3.46], "O71": [10.04, 9.28, 0.63], "O72": [10.02, 8.15, 7.45], "O73": [4.78, 3.89, 8.95], "O74": [5.81, 9.23, 7.19], "O75": [5.75, 1.04, 1.59], "O76": [2.24, 9.49, 4.76], "O77": [9.56, 2.81, 4.15], "O78": [-0.15, 12.2, 4.83], "O79": [3.34, 1.26, 0.28], "O80": [10.88, 10.87, 7.05], "O81": [10.2, 6.75, 9.81], "O82": [3.65, 7.04, 4.11], "O83": [11.3, 4.65, 2.97], "O84": [0.3, 7.75, 11.42], "O85": [0.6, 6.76, 8.8], "O86": [2.43, 4.57, 4.33], "O87": [7.99, 8.47, 2.6], "O88": [8.1, 4.91, 10.01], "O89": [4.17, 11.19, 11.86], "O90": [10.01, 2.49, 9.87], "O91": [5.13, 8.65, 10.6], "O92": [2.62, 8.74, 7.64], "O93": [0.89, 7.09, 3.99], "O94": [7.26, 2.0, 5.72], "O95": [0.08, 3.34, 5.4], "O96": [2.45, 9.33, 10.61], "O97": [4.36, 10.87, 9.03], "O98": [10.63, 6.73, 5.05], "O99": [-0.19, 9.58, 3.14], "O100": [7.88, 5.41, 1.32], "O101": [7.87, 7.52, 5.71], "O102": [6.14, 9.1, 4.48], "O103": [7.12, 10.16, 9.5], "O104": [0.17, 9.12, 6.52], "O105": [5.48, 5.87, 10.8], "O106": [0.64, 1.18, 7.22], "O107": [3.06, 6.14, 1.46], "Cd108": [9.01, 1.97, 5.55]}}, "gap_in_hse06_ev": 5.16, "gap_in_r2scan_ev": 3.88, "levels": [{"charges": "0/−1", "above_valence_edge_in_hse06_ev": 3.77, "below_conduction_edge_in_hse06_ev": 1.39, "above_valence_edge_in_r2scan_ev": 2.58, "notes_on_hse06": ["Here the spin changes on the atoms beside the Cd, and hardly on the Cd itself."]}, {"charges": "−1/−2", "above_valence_edge_in_hse06_ev": 3.71, "below_conduction_edge_in_hse06_ev": 1.45, "above_valence_edge_in_r2scan_ev": 2.86, "notes_on_hse06": ["Here the spin changes on the atoms beside the Cd, and hardly on the Cd itself."]}, {"charges": "0/−2", "above_valence_edge_in_hse06_ev": 3.74, "below_conduction_edge_in_hse06_ev": 1.42, "above_valence_edge_in_r2scan_ev": 2.72}], "vertical_levels": [{"from_charge": "−1", "to_charge": "0", "above_valence_edge_in_hse06_ev": 1.19, "below_conduction_edge_in_hse06_ev": 3.97}, {"from_charge": "−1", "to_charge": "−2", "above_valence_edge_in_hse06_ev": 5.77, "below_conduction_edge_in_hse06_ev": -0.61, "notes_on_hse06": ["Here it lies within the conduction band."]}, {"from_charge": "−2", "to_charge": "−1", "above_valence_edge_in_hse06_ev": 2.44, "below_conduction_edge_in_hse06_ev": 2.72}], "states_in_hse06": [{"charge": "0", "unpaired_electrons": 0, "carriers": "on or beside the defect", "lowest_of_the_charges_tried_at_fermi_levels": "below 3.74 eV", "formation_energy_in_r2scan_ev": 4.9, "bonds_of_the_added_Cd": "O at 1.98, O at 1.99, O at 2.42, O at 2.43 Å", "new_bonds_between_anions": ["O43–O50 at 1.45 Å"], "unpaired_electrons_tried_in_either_method": [0, 2], "starts": {"HSE06": 2, "r²SCAN": 15}, "largest_force_ev_per_angstrom": 0.032, "relaxed_positions_of_atoms_that_moved_over_0.15_angstrom": {"Ge5": [4.21, 2.14, 9.1], "Ge7": [1.57, 0.43, 5.8], "Ge12": [11.32, 9.35, 7.57], "Ge13": [0.23, 0.56, 3.03], "Ge17": [6.33, 1.42, 7.15], "Ge29": [11.3, 2.95, 3.52], "Ge33": [9.03, 1.71, 8.59], "Ge34": [9.08, 11.53, 7.36], "O36": [12.22, 1.93, 2.43], "O39": [2.85, 4.7, 10.78], "O41": [0.0, 3.28, 8.79], "O42": [0.12, 9.53, 9.32], "O43": [9.9, 1.87, 7.0], "O45": [1.73, 0.47, 2.13], "O46": [3.6, 6.47, 8.71], "O50": [9.45, 0.75, 6.2], "O56": [7.38, 2.2, 8.36], "O60": [4.84, 3.99, 1.65], "O61": [9.09, -0.04, 8.75], "O62": [2.49, 1.94, 9.3], "O65": [4.64, 1.47, 7.57], "O66": [8.78, 5.11, 3.95], "O68": [2.22, 11.43, 6.59], "O69": [8.31, 10.4, 6.28], "O70": [6.33, 6.32, 3.57], "O77": [9.8, 2.19, 3.47], "O78": [0.02, 12.19, 4.81], "O79": [3.41, 1.39, 0.32], "O80": [10.68, 10.95, 7.63], "O85": [0.66, 6.63, 8.84], "O94": [6.47, 2.05, 5.59], "O101": [7.93, 7.66, 5.7], "O104": [0.06, 9.52, 6.52], "O106": [0.77, 1.06, 7.21], "Cd108": [8.24, 2.21, 4.69]}}, {"charge": "−1", "unpaired_electrons": 1, "carriers": "on or beside the defect", "formation_energy_in_r2scan_ev": 7.48, "correction_included_in_hse06_ev": 0.23, "bonds_of_the_added_Cd": "O at 2.05, O at 2.05, O at 2.24, O at 2.32 Å", "atoms_with_most_spin": [{"atom": "O43", "spin": 0.55, "from_the_added_atom_angstrom": 2.3, "bonds": "Ge at 1.75, Cd at 2.32 Å"}, {"atom": "O50", "spin": 0.46, "from_the_added_atom_angstrom": 2.2, "bonds": "Ge at 1.72, Cd at 2.24 Å"}], "other_minima": [{"uncorrected_energy_over_this_in_hse06_ev": 0.78, "unpaired_electrons": 1}], "unpaired_electrons_tried_in_either_method": [1], "starts": {"HSE06": 3, "r²SCAN": 10}, "largest_force_ev_per_angstrom": 0.022, "relaxed_positions_of_atoms_that_moved_over_0.15_angstrom": {"Ge3": [-0.69, 3.28, 10.36], "Ge5": [4.21, 2.15, 9.07], "Ge13": [0.18, 0.54, 3.04], "Ge17": [6.29, 1.39, 7.08], "Ge29": [11.22, 3.0, 3.45], "Ge33": [9.05, 1.81, 8.32], "O36": [12.12, 1.9, 2.41], "O41": [0.03, 3.35, 8.78], "O42": [0.06, 9.56, 9.3], "O43": [9.69, 2.43, 6.82], "O45": [1.67, 0.47, 2.12], "O50": [9.75, 0.55, 5.57], "O56": [7.31, 2.11, 8.36], "O61": [9.22, 0.05, 8.32], "O62": [2.49, 1.99, 9.27], "O65": [4.61, 1.47, 7.54], "O66": [8.79, 5.21, 3.98], "O69": [8.35, 10.31, 6.22], "O77": [9.62, 2.55, 3.28], "O80": [10.81, 10.92, 7.32], "O83": [11.44, 4.69, 3.0], "O90": [9.86, 2.49, 9.74], "O94": [6.47, 2.02, 5.53], "O95": [-0.03, 3.27, 5.31], "O104": [0.12, 9.27, 6.5], "Cd108": [8.41, 2.21, 4.9]}}, {"charge": "−2", "unpaired_electrons": 0, "lowest_of_the_charges_tried_at_fermi_levels": "above 3.74 eV", "formation_energy_in_r2scan_ev": 10.33, "correction_included_in_hse06_ev": 1.06, "bonds_of_the_added_Cd": "O at 2.10, O at 2.11, O at 2.19, O at 2.20 Å", "unpaired_electrons_tried_in_either_method": [0], "starts": {"HSE06": 2, "r²SCAN": 8}, "largest_force_ev_per_angstrom": 0.039, "relaxed_positions_of_atoms_that_moved_over_0.15_angstrom": {"Ge3": [-0.71, 3.28, 10.31], "Ge17": [6.35, 1.37, 7.02], "Ge29": [11.21, 3.05, 3.44], "Ge33": [9.09, 1.96, 8.12], "Ge34": [9.34, 11.67, 6.6], "O36": [12.06, 1.89, 2.4], "O43": [9.6, 2.87, 6.8], "O45": [1.64, 0.48, 2.11], "O50": [9.73, 0.19, 4.96], "O55": [-0.46, 4.92, 10.95], "O56": [7.32, 2.03, 8.35], "O61": [9.35, 0.21, 7.93], "O62": [2.55, 1.99, 9.23], "O64": [6.24, 11.91, 7.23], "O65": [4.65, 1.53, 7.47], "O77": [9.58, 2.76, 3.23], "O78": [0.04, 12.11, 4.78], "O83": [11.51, 4.75, 3.03], "O90": [9.88, 2.44, 9.68], "O94": [6.58, 1.93, 5.46], "O95": [-0.03, 3.24, 5.28], "Cd108": [8.63, 2.08, 4.98]}}]}